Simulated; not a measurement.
{"formula": "Cu3SbS2", "space_group": "C2/m", "property": "orbital make-up of the electronic states", "method": {"name": "r²SCAN, with Löwdin's projections of the states", "program": "our DFT code", "known_error": "In our tests on 61 crystals, our DFT code and VASP agreed within 0.05 eV on a centre and 1 point on a share nine times in ten, but another choice of orbitals often changes a share by 10 to 60% of itself, and typically moves a centre by 0.1 eV, or by 0.3 for an early metal's d and 0.7 for a metal's p."}, "notes": ["Our DFT code projects the states on free atoms' orbitals, made orthogonal by Löwdin's method, and our own script averages over energy, so counts and shares are approximate.", "A shell's centre is the mean energy of the middle 80% of its filled states, over all its element's atoms, and its marks are the means around their 10% and 90% points. Its count includes its share of the bonds, so a formally empty shell has one too.", "Energies are from the Fermi level, and states are counted down to −12 eV, or −17 for Sb 5s, Sb 5p and S 3p. A shell may have gaps between its marks, so its centre is a mean and needn't be a level. Weight in a distant band can pull a mark far out, and the centre too.", "Densities of states are of both spins, and are converged to about 5%, except beside narrow peaks and in dips. Those at the Fermi level are averaged over about 0.1 eV, so beside a steep edge they take in its tail.", "The rest of the states lies in shells that aren't named, such as most elements' outer s, or in no orbital, as between the atoms. Most metals' empty p shells aren't projected on, so their neighbours' counts and shares take in part of that weight.", "These states are calculated without spin–orbit coupling, which would split Sb 5p."], "values": {"filled_shells": {"Cu 3d": {"electrons_per_atom": 9.7, "centre_eV": -2.7, "lower_mark_eV": -4.4, "upper_mark_eV": -1.3}, "Sb 5s": {"electrons_per_atom": 1.8, "centre_eV": -9.24, "lower_mark_eV": -10.9, "upper_mark_eV": -3.2}, "Sb 5p": {"electrons_per_atom": 3.3, "centre_eV": -3.28, "lower_mark_eV": -6.4, "upper_mark_eV": -0.5}, "S 3p": {"electrons_per_atom": 4.9, "centre_eV": -3.94, "lower_mark_eV": -6.0, "upper_mark_eV": -0.7}}, "states_at_the_fermi_level_per_eV_per_atom": 0.51, "mean_states_per_eV_per_atom_in_ranges_from_the_fermi_level": {"−1.5 to 0 eV": 0.74, "−0.3 to 0 eV": 0.61, "0 to 0.3 eV": 0.42, "0 to 1.5 eV": 0.21}, "shares_at_the_fermi_level_percent": {"S 3p": 36, "Cu 3d": 35, "Sb 5p": 23, "Sb 5s": 1, "the rest": 6}, "states_at_the_fermi_level_per_eV_per_atom_of_its_element": {"Cu 3d": 0.35, "Sb 5s": 0.026, "Sb 5p": 0.7, "S 3p": 0.55}}, "structure": {"cell": {"a": 20.608, "b": 3.813, "c": 5.924, "beta": 106.2}, "sites": [["Cu", "4i", 0.0527, 0, 0.1912], ["Cu", "4i", 0.2723, 0, 0.2044], ["Cu", "4i", 0.3867, 0, 0.1064], ["Sb", "4i", 0.3743, 0, 0.5701], ["S", "4i", 0.0564, 0, 0.8077], ["S", "4i", 0.2865, 0, 0.8086]], "relaxed_in": "r²SCAN", "starting_structure": "a calculated one from the Alexandria database"}, "ground_state": {"method": "r²SCAN", "program": "our DFT code", "energy_above_hull_meV_per_atom": 98, "magnetic_order": "none"}, "notes_on_the_results": {"notes": ["Within 1.5 eV of the Fermi level the density of states, per eV and atom and averaged over about 0.1 eV, is highest (1.04) at the lower end of that range. Within 1.5 eV of the Fermi level it is lowest (0.092) at +1.00 eV."]}, "run_times": {"this_property": ["Our DFT code, r²SCAN single point with density of states (12 atoms, 600 k-points, 3,888-point k-mesh for the density of states): 2.2 min on 16 vCPUs (Intel Xeon)."]}}